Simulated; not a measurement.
{"material": "amorphous Ta₇₇Sc₁₆Hf₇ oxide", "family": "amorphous high-κ oxides", "design": {"base": "Ta", "second": "Sc", "second_percent": 16, "third": "Hf", "third_percent": 7, "fourth": null, "fourth_percent": 0, "nitrogen": 0}, "nominal_atomic_percent": {"Hf": 2.12, "O": 69.74, "Sc": 4.84, "Ta": 23.3}, "method": "One cell of this glass, which learned potentials quenched from the melt and DFT then relaxed. One cell's values scatter about the glass's. Springs kept the hot anions from pairing. So fast a quench leaves more disorder than a real glass has, and the composition may really crystallise or unmix. VASP then calculated the cells in r²SCAN+rVV10 at one k-point, without spin. A cell counts as relaxed if no force is over 0.15 eV/Å. A learned potential proposes how the ions follow a strain or a field, and directions in which it slides are pinned. That can leave one cell's modulus a fifth too high. The moduli are Voigt's averages, an upper bound. Neighbours are counted within 1.32 times the cation's usual distance to its three nearest anions, and their means are over the cations. The mean bond length averages each kind of bond's median. The formation energy is from the elements' crystals and molecules, whose runs had their own cutoff and k-meshes, with no correction. The electrons' responses are plain r²SCAN's. The spectrum is of independent electrons on a finer mesh, with the empty bands raised by HSE06's shift. Tauc's line is fitted where α is 30,000 to 200,000 per cm, and no gap is given where it ends well below the cells' lowest transitions. The index is at 633 nm, from ε∞ in a finite field, with that spectrum's dispersion.", "check_against_measurements": {"summary": "Against measurements on dense films and bulk glasses of oxides and oxynitrides, this method's mean error, and its root-mean-square error in a change, were: density 1% low and 5% (45 cases); Young's modulus 18% low and 21% (29 cases); index 1% high and 3% (34 cases); dielectric constant κ 3% low and 37% (76 cases); Tauc gap 13% low and 23% (31 cases, and 1 with no value). Over amorphous materials of all sorts, they were 1% high and 2% for 50 bond lengths, and 1% high and 13% for 53 coordination numbers. No formation energy or thermal conductivity was compared.", "properties": {"density": {"bar": "met", "least_change_taken_as_resolved": "12%"}, "Young's modulus": {"bar": "missed, with an error in a change of 21% (23% among films), against a bar of 11% and 64% for predicting no change", "least_change_taken_as_resolved": "26%"}, "refractive index": {"bar": "missed, with an error in a change of 4.1% among films, against a bar of 3.5% and 19% for predicting no change", "least_change_taken_as_resolved": "7%"}, "dielectric constant κ": {"bar": "missed, with an error in a change of 37% (45% among films), against a bar of 15% and 90% for predicting no change", "least_change_taken_as_resolved": "57%"}, "Tauc gap": {"bar": "missed, with an error in a change of 23%, against a bar of 9% and 39% for predicting no change", "least_change_taken_as_resolved": "26%"}, "mean bond length": {"bar": "missed, with an error in a change of 2.7% among films, against a bar of 2% and 22% for predicting no change", "least_change_taken_as_resolved": "4%"}, "mean coordination number": {"bar": "missed, with an error in a change of 13% (15% among films), against a bar of 10% and 69% for predicting no change", "least_change_taken_as_resolved": "17%"}}}, "atoms_in_the_cell": {"Hf": 2, "O": 69, "Sc": 5, "Ta": 23}, "density_g_per_cm3": 7.201, "youngs_modulus_gpa": 80.332, "mean_coordination": 5.7, "mean_bond_length_angstrom": 1.998, "formation_energy_ev_per_atom": -3.168, "static_dielectric_constant": 16.572, "refractive_index": 2.092, "tauc_gap_ev": 4.706, "bulk_modulus_gpa": 60.979, "shear_modulus_gpa": 31.369, "electronic_dielectric_constant": 4.204, "hse06_gap_between_levels_at_gamma_ev": 4.745, "failures": [], "structure_from_the_learned_potential": {"cubic_cell_side_angstrom": 11.123, "positions_angstrom": {"Hf": [[5.893, 9.95, 5.043], [2.225, 9.617, 10.197]], "O": [[6.21, 9.832, 0.343], [9.776, 8.98, 2.153], [0.307, 1.662, 7.779], [10.726, 7.347, 0.282], [7.748, 6.181, 2.028], [4.002, 10.909, 10.55], [5.159, 1.359, 1.639], [3.273, 4.691, 5.548], [4.37, 1.487, 8.281], [8.434, 7.357, 7.826], [1.801, 1.783, 3.314], [1.03, 8.134, 4.347], [2.575, 1.788, 5.772], [8.918, 4.588, 4.562], [10.332, 2.127, 5.238], [6.881, 9.779, 8.358], [6.661, 3.673, 1.909], [4.041, 6.519, 7.38], [3.146, 10.312, 2.025], [10.116, 10.841, 4.608], [3.571, 9.93, 5.307], [2.282, 1.359, 0.492], [8.554, 2.342, 3.229], [0.911, 3.986, 4.497], [9.373, 11.027, 8.066], [10.795, 1.14, 1.859], [1.94, 5.57, 1.027], [1.962, 2.791, 9.39], [3.62, 7.636, 4.506], [2.445, 7.77, 1.996], [6.106, 7.327, 9.613], [5.025, 7.53, 1.816], [10.893, 6.02, 6.011], [5.336, 3.263, 6.197], [10.143, 3.926, 7.337], [3.401, 5.912, 10.014], [5.42, 10.228, 3.178], [8.247, 0.037, 2.871], [5.663, 8.267, 6.093], [1.309, 10.444, 3.544], [4.566, 5.168, 1.149], [1.881, 7.651, 6.832], [0.988, 9.93, 0.746], [5.918, 5.778, 4.241], [3.762, 8.384, 10.814], [1.646, 7.823, 9.406], [1.253, 10.615, 6.464], [7.672, 1.845, 6.087], [1.303, 4.975, 8.135], [10.998, 4.511, 10.323], [10.504, 8.976, 7.302], [6.485, 5.295, 7.498], [4.495, 2.862, 10.791], [5.375, 0.358, 6.264], [9.095, 3.156, 0.873], [9.359, 10.885, 0.384], [9.587, 8.127, 4.933], [8.907, 8.772, 10.087], [6.954, 2.527, 8.739], [7.932, 4.867, 10.016], [7.792, 10.518, 5.229], [9.765, 2.421, 9.517], [0.134, 9.906, 9.66], [7.209, 8.506, 3.724], [3.85, 9.405, 7.971], [2.102, 0.097, 8.867], [7.505, 1.482, 0.088], [3.927, 3.349, 3.16], [10.407, 5.099, 2.198]], "Sc": [[0.83, 0.738, 4.921], [3.294, 0.151, 6.973], [8.542, 4.356, 2.533], [5.136, 5.257, 5.993], [5.435, 9.249, 9.724]], "Ta": [[8.963, 9.417, 3.774], [7.297, 6.216, 8.803], [8.875, 1.267, 1.472], [2.661, 3.275, 4.588], [3.795, 8.236, 6.407], [0.104, 7.809, 5.945], [8.735, 1.158, 4.705], [0.23, 3.386, 8.758], [4.963, 10.683, 1.414], [0.176, 10.928, 8.017], [3.551, 6.712, 0.719], [10.292, 9.274, 0.273], [4.949, 3.344, 1.555], [8.161, 2.947, 10.187], [2.432, 6.39, 8.505], [2.561, 8.86, 3.478], [6.402, 6.962, 2.935], [3.35, 1.66, 9.955], [6.052, 1.945, 7.163], [8.635, 9.254, 8.338], [10.412, 4.207, 5.491], [1.453, 0.528, 1.946], [0.133, 5.617, 0.691]]}}, "structure_relaxed_by_dft": {"cubic_cell_side_angstrom": 11.048, "positions_angstrom": {"Hf": [[5.784, 9.851, 5.016], [2.191, 9.675, 10.598]], "O": [[6.27, 9.645, 0.365], [9.504, 8.876, 2.237], [0.254, 1.606, 7.616], [10.407, 7.137, 0.396], [7.988, 6.203, 2.042], [4.105, 10.883, 10.496], [5.39, 1.19, 1.692], [3.144, 4.808, 4.865], [4.178, 1.549, 8.222], [8.352, 7.285, 7.649], [2.415, 2.229, 2.663], [1.174, 8.47, 4.379], [2.686, 1.543, 5.628], [8.951, 4.627, 4.438], [9.954, 2.228, 5.27], [6.828, 9.755, 8.295], [6.695, 3.742, 1.016], [3.934, 6.308, 7.266], [2.992, 10.302, 1.69], [10.013, 10.899, 4.618], [3.594, 9.835, 5.389], [1.814, 0.855, 0.128], [8.157, 2.4, 3.118], [1.039, 3.231, 4.662], [9.333, 10.928, 8.158], [10.723, 1.273, 2.169], [1.849, 5.739, 0.981], [1.807, 2.78, 9.263], [3.688, 7.608, 4.555], [2.758, 7.771, 2.166], [5.93, 7.216, 9.254], [5.32, 7.191, 1.562], [0.172, 6.035, 5.53], [4.692, 3.216, 6.067], [10.2, 4.109, 7.101], [3.548, 5.861, 10.017], [4.846, 9.784, 3.172], [8.121, 0.061, 2.885], [5.718, 8.225, 6.117], [1.658, 10.84, 3.684], [4.222, 4.922, 1.514], [1.881, 7.686, 6.969], [0.807, 9.608, 1.101], [6.055, 5.682, 4.089], [3.821, 8.406, 10.906], [1.703, 7.788, 9.658], [1.191, 10.509, 6.454], [7.3, 2.085, 5.897], [1.24, 5.065, 8.239], [10.911, 4.393, 10.285], [10.493, 8.888, 7.381], [6.381, 5.072, 7.139], [4.099, 2.677, 10.981], [5.335, 0.38, 6.306], [9.125, 3.086, 0.795], [9.431, 10.841, 0.459], [9.551, 8.124, 5.039], [8.801, 8.689, 10.035], [6.661, 2.568, 8.713], [7.818, 4.932, 9.766], [7.662, 10.557, 5.26], [9.438, 2.612, 9.261], [0.182, 9.834, 9.812], [7.105, 8.587, 3.762], [3.954, 9.282, 7.954], [2.122, 11.025, 8.831], [7.478, 1.358, 0.042], [4.741, 3.024, 3.445], [10.512, 4.778, 2.336]], "Sc": [[0.663, 1.057, 5.258], [3.245, 0.059, 6.982], [8.539, 4.311, 2.452], [4.94, 5.219, 5.693], [5.388, 9.137, 9.59]], "Ta": [[8.911, 9.451, 3.896], [7.132, 6.104, 8.453], [8.797, 1.246, 1.444], [3.077, 3.028, 4.463], [3.828, 8.075, 6.438], [0.254, 7.871, 5.86], [8.465, 1.277, 4.643], [0.064, 3.383, 8.619], [4.953, 10.52, 1.28], [0.19, 10.736, 8.084], [3.597, 6.625, 0.787], [10.154, 9.087, 0.399], [5.011, 3.213, 1.556], [7.868, 3.015, 10.195], [2.408, 6.42, 8.612], [2.815, 9.087, 3.49], [6.574, 6.944, 2.883], [3.107, 1.588, 9.831], [5.784, 2.082, 7.072], [8.557, 9.155, 8.285], [10.529, 4.255, 5.249], [1.469, 0.743, 2.021], [0.074, 5.467, 0.745]]}}, "run_times": ["melt and quench on the learned potential PET-MAD-S 1.6 (with VASP's single points, to correct its pressure), 6 runs (99 to 100 atoms): 3,561 to 4,285 s each on 4 vCPUs (Intel Xeon).", "r²SCAN+rVV10 relaxation in VASP, 6 runs (99 to 100 atoms): 727 to 2,853 s each on 16 vCPUs (AMD EPYC, Intel Xeon).", "r²SCAN response to a field in VASP, 4 runs (99 atoms): 1,836 to 2,640 s each on 16 vCPUs (AMD EPYC, Intel Xeon).", "r²SCAN+rVV10 force constants in VASP, 4 runs (99 atoms): 722 to 962 s each on 16 vCPUs (AMD EPYC).", "r²SCAN+rVV10 elastic constants in VASP, 6 runs (99 to 100 atoms): 1,119 to 1,701 s each on 16 vCPUs (AMD EPYC, Intel Xeon).", "HSE06 levels in VASP, 4 runs (99 atoms): 286 to 364 s each on 16 vCPUs (AMD EPYC, Intel Xeon).", "r²SCAN optical spectrum in VASP, 4 runs (99 atoms): 674 to 930 s each on 16 vCPUs (Intel Xeon).", "r²SCAN response to a field in VASP (again, by damped steps, as the Born charges had missed their sum rule) (99 atoms): 2,660 s on 16 vCPUs (Intel Xeon)."]}